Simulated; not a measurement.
{"formula": "Ag2SiTeS4", "space_group": "P1", "property": "spin–orbit splittings at the band edges", "method": {"name": "r²SCAN with spin–orbit coupling", "program": "dft", "known_error": "In our tests on 11 semiconductors with no atom heavier than tellurium, r²SCAN's split-off energies were typically 5% under the measured ones (in Carrier and Wei, arXiv:cond-mat/0403409), while its gaps are usually too narrow, and its spin splittings have had only one test against measurement (Sakano et al., arXiv:1205.3005)."}, "notes": ["The bands, and so the gap, were made self-consistent with spin–orbit coupling, with no atom moved.", "The ground state's gap with the coupling is from another run, whose band edges were sought in another way.", "Coordinates of k are in the reciprocal axes of the conventional cell.", "The remaining notes are on the crystal's structure and ground state.", "r²SCAN+rVV10 puts Cu's and Ag's filled d levels too high, so such a compound's gap is typically 0.6 to 1.1 eV too narrow, and can close."], "caution": "The crystal's structure or ground state is in some doubt; see the notes after the results.", "values": {"r²SCAN_gap_without_the_coupling_eV": 1.34, "r²SCAN_gap_with_the_coupling_eV": 1.23, "valence_top_at": "near k = (0.44, −0.21, 0.08)", "conduction_bottom_at": "near k = (0.43, 0.2, −0.4)", "valence_spin_splitting_meV": 50, "conduction_spin_splitting_meV": 250}, "structure": {"cell": {"a": 5.889, "b": 6.099, "c": 6.339, "alpha": 107.43, "beta": 114.64, "gamma": 106.56}, "sites": [["Ag", "1a", 0, 0, 0], ["Ag", "1a", -0.0415, 0.314, 0.5721], ["Si", "1a", 0.3673, 0.8743, 0.6655], ["Te", "1a", 0.6121, 0.4493, 0.2135], ["S", "1a", 0.0026, -0.1126, 0.3839], ["S", "1a", 0.3082, 0.8227, 0.9568], ["S", "1a", 0.4356, 0.5498, 0.5313], ["S", "1a", 0.7343, 0.2305, 0.8412]], "relaxed_in": "r²SCAN+rVV10", "starting_structure": "a calculated one from the Alexandria database"}, "ground_state": {"method": "r²SCAN+rVV10", "program": "dft", "energy_above_hull_meV_per_atom": 59, "magnetic_order": "none"}, "notes_on_the_results": {"notes": ["Without the coupling, neither edge is a threefold level that lies clear of the other bands, so no split-off energy is given.", "Spins at the valence edge: the band's two branches lie 50 meV apart, with their spins roughly along [0 2 1]. The edge is a valley away from the k-points at which time reversal makes them meet, so it has no linear coefficient. Of such points the band comes nearest to the edge at the zone-boundary point k = (0, 0, 0.5), 107 meV lower, near which its branches part by 2αk, with α of 0.29 eV Å roughly along [1 3 1] and next to nothing across it.", "Spins at the conduction edge: the band's two branches lie 251 meV apart, with their spins along [3 −1 3]. The edge is a valley away from the k-points at which time reversal makes them meet, so it has no linear coefficient. Of such points the band comes nearest to the edge at the zone-boundary point k = (0, 0, 0.5), 121 meV higher, near which its branches part by 2αk, with α of 0.46 eV Å roughly along [1 3 1], 0.29 roughly along [1 0 −3], and next to nothing at right angles to both.", "The remaining notes are on the crystal's structure and ground state.", "The crystal's relaxation moved far from the starting structure."]}, "run_times": {"this_property": ["r²SCAN single point (8 atoms, 4×4×4 k-mesh): 19 s on 4 vCPUs (AMD EPYC).", "r²SCAN single point (8 atoms, 252 k-points): 17 s on 16 vCPUs (AMD EPYC).", "r²SCAN single point with band energies (8 atoms, 4×4×4 k-mesh, bands at 229 k-points): 16 s on 16 vCPUs (AMD EPYC).", "r²SCAN single point with band energies, 2 runs (8 atoms, 4×4×4 k-mesh): 17 s (bands at 15 k-points) and 28 s (bands at 75 k-points) on 4 vCPUs (AMD EPYC).", "r²SCAN+SOC single point with band energies (8 atoms, 4×4×4 k-mesh, with a search for the band edges over many further k-points): 31 s on 16 vCPUs (AMD EPYC).", "Together these used 21 vCPU-minutes."]}}